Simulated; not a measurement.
{"formula": "BaPd(PO4)2", "space_group": "C2/m", "property": "point defect", "of": {"defect": "N on O's site", "site": ["O", "8j", 0.0098, 0.2577, 0.3118]}, "method": {"name": "r²SCAN supercell at one k-point, searched from several starting structures in PBEsol, corrected for its size, and set against HSE06's band edges", "program": "VASP 6.6.1, with our DFT code for the band edges and the permittivity, and pydefect 0.10.1 for the correction", "known_error": "Twenty-four acceptors' levels were 0.26 eV from measured ones on average, and mostly too deep; formation energies were 0.5 eV off for Schottky and Frenkel pairs, nearly all in halides, and a like calculation of neutral oxygen vacancies was 0.8 eV off."}, "notes": ["The remaining notes are on the crystal's structure and ground state.", "In our tests on compounds of Rh, Ir, Pd, Pt or Au with oxygen or a halogen, the gap in r²SCAN was typically 30 to 50% narrower than HSE06's, which may itself be too wide."], "caution": "Some of these results are doubtful; see the notes after them.", "structure": {"cell": {"a": 7.972, "b": 5.216, "c": 7.779, "beta": 95.59}, "sites": [["Ba", "2a", 0, 0, 0], ["Pd", "2c", 0, 0, 0.5], ["P", "4i", 0.3747, 0, 0.6963], ["O", "4i", 0.2471, 0, 0.5371], ["O", "4i", 0.3152, 0, 0.8753], ["O", "8j", 0.0098, 0.2577, 0.3118]], "relaxed_in": "r²SCAN", "starting_structure": "a calculated one from the Open Quantum Materials Database"}, "values": {"host_band_gap_eV": 2.6, "stable_charges": [1, 0, -1], "transition_levels": [{"charges": "+1/0", "above_valence_band_eV": 0.4, "below_conduction_band_eV": 2.2}, {"charges": "0/-1", "above_valence_band_eV": 2.44, "below_conduction_band_eV": 0.16}], "formation_energy_with_fermi_level_at_valence_band_top_eV": {"+1": 4.61, "0": 5.01, "-1": 7.45}, "formation_energy_with_fermi_level_in_mid_gap_eV": 5.01, "growth_for_these_energies": {"chemical_potentials_from_elements_at_0_K_eV": {"N": -1.03, "O": -0.01}, "in_equilibrium_with": ["N₂ gas at 1000 K and 1 bar", "solid BaPdP₂O₇ from the Materials Project"]}, "unpaired_electrons": {"+1": 0, "0": 1, "-1": 0}, "capture_of_a_carrier": {"charge_before": -1, "captures": "hole", "zero_phonon_line_eV": 2.44, "relaxation_energy_eV": 0.68, "mean_phonon_energy_meV": 76, "huang_rhys_factor": 8.9, "classical_barrier_to_nonradiative_capture_eV": 1.14, "emission_peak_if_radiative_eV": 1.76, "emission_width_at_300_K_eV": 0.56}}, "ground_state": {"method": "r²SCAN", "program": "our DFT code", "energy_above_hull_meV_per_atom": 2, "magnetic_order": "none"}, "notes_on_the_results": {"notes": ["Charges from +1 to −1 were calculated, in a supercell of 96 atoms whose images lie 10.6 Å apart. There, at one mean-value k-point, away from Γ, VASP relaxed eleven defect structures with PBEsol, and then, with r²SCAN, the best at each charge that the defect held. A relaxation stops, often at its first step in the second functional, once it is predicted to gain under 4 meV more in the first or 8 meV in the second, and that gain is counted. One that runs out of steps may have up to 50 meV left. The size correction (after Kumagai and Oba) uses a static permittivity of 7.2 to 12.8 by axis. Of three sites it is on the one that is lowest at a charge of −1, by 0.35 and 0.84 eV in PBEsol. Its other charges were started only there, and on another site its levels may differ.", "Aligned by the mean electrostatic potential, HSE06's valence-band top lies 1.03 eV below r²SCAN's, and its conduction-band bottom 0.32 eV above r²SCAN's, whose gap is 1.25 eV with the supercell's settings. Unless it is said below, a deep level stays put while those edges move, so its depth changes by that edge's shift.", "At a charge of −1, it has 1 P at 1.60 Å and 1 Pd at 1.97 Å, where O had 1 P at 1.57 Å and 1 Pd at 1.99 Å. At a charge of 0, with one unpaired electron and 73% of the atoms' spin on one N, it has 1 P at 1.67 Å and 1 Pd at 1.95 Å, where O had 1 P at 1.57 Å and 1 Pd at 1.99 Å. At a charge of +1, it has 1 P at 1.65 Å and 1 Pd at 1.91 Å, where O had 1 P at 1.57 Å and 1 Pd at 1.99 Å.", "By these energies the crystal can't form from O₂ at 1000 K and 1 bar (−1.10 eV for O), so the growth that needs the least of that gas is taken, whether or not it is the best.", "At a charge of −1 the defect can capture a hole from the valence-band top, which frees 2.44 eV. The atoms then move, by 2.8 amu^½ Å in mass-weighted distance, and give 0.68 eV to phonons, so the emission peaks at 1.76 eV. Of that relaxation, 0.23 eV is the correction for the cell's size, mostly for the ions' polarisation beyond it. The motion and its forces are only those within the cell. By the forces that set off that motion, the phonons' mean energy is 76 meV, and so the Huang–Rhys factor is 8.9. That makes the band 0.54 eV wide at half its height in the cold, and 0.56 eV at 300 K. The two states' parabolas cross 1.1 eV up, which is the classical barrier to capture without light. Any error in HSE06's gap passes into these energies. Stiff modes rule the phonons' mean energy, so the Huang–Rhys factor is a lower bound. In our tests in GaN, this method's emission peaks were 0.15 to 0.9 eV too low.", "Not every starting structure settled in the search for a distortion that traps a hole at a charge of −1, so a lower state at a charge of 0 may have been missed.", "These further numbers aren't settled. At a charge of 0 the search for a trapped hole found one that is bound by 1.56 eV, but its level reached the gap's other edge, where this method can't follow it. The distortion that traps the hole costs 0.27 eV, so that its light would peak at 0.77 eV.", "The level (+1/0) lies inside r²SCAN's own valence band, and would leave the gap if it moved with that edge to HSE06's. The level (0/−1) lies inside r²SCAN's own conduction band, and would leave the gap if it moved with that edge to HSE06's. By this method, the last electron at a charge of −1 is bound hardly more deeply, if at all, than one that traps itself in the perfect crystal, which gains 0.48 eV with its self-interaction avoided. So it may belong or pass to the host, and that charge may not be stable. Only the nearest neighbours are listed, so longer bonds may be left out. In such a compound of Pd, HSE06's gap may be too wide as well as too narrow, and the levels' depths err with it. The edges' error also passes into the formation energies of charged states, and of those with a shallow or localised carrier."]}, "run_times": {"this_property": ["Our DFT code, r²SCAN single point (12 atoms, 64 k-points): 9 s on 4 vCPUs (Intel Xeon).", "Our DFT code, HSE06 single point with band energies (12 atoms, 108 k-points, bands at 9 k-points): 4.3 min on 16 vCPUs (Intel Xeon).", "Our DFT code, r²SCAN single point with band energies (12 atoms, 108 k-points, bands at 4 k-points): 15 s on 4 vCPUs (Intel Xeon).", "Our DFT code, r²SCAN DFPT Γ-point phonons, permittivity and Born charges with their ground state (12 atoms, 96 k-points, further k-points of its own for the field's response): 31 s on 16 vCPUs (Intel Xeon).", "pydefect, finite-size charge corrections, 17 runs: 2 to 3 s each on 4 vCPUs, summing to 38 s.", "Its runs, timed or not, include those on the perfect crystal, and any on an element, but not those behind its hull of competing phases."]}}